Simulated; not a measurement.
{"formula": "La2MnZnN", "space_group": "P4/mmm", "property": "plasma frequency and Fermi velocity", "method": {"name": "r²SCAN", "program": "The DFT code and BoltzTraP2 26.3.1", "known_error": "In our tests on 28 metals, its plasma frequencies missed the measured ones by 13% in the median and were mostly too high, most of all in the magnets Fe and FeSn, at 1.7 and 2.6 times the measured."}, "notes": ["BoltzTraP2 interpolated the bands from 630 irreducible k-points. The sums over the Fermi surface are at 300 K, without spin–orbit coupling. The plasma frequency is Drude's, unscreened. All electrons are taken to have one mean free path λ, which isn't calculated. Correlations that make electrons heavier are left out.", "These are the figures of the magnetic order that is given, and can change much with that order.", "The remaining notes are on the crystal's structure and ground state.", "r²SCAN can give a metal moments that are too large, or that the real one lacks, and can choose the wrong order."], "structure": {"cell": {"a": 5.284, "c": 3.812}, "sites": [["La", "2e", 0, 0.5, 0.5], ["Mn", "1a", 0, 0, 0], ["Zn", "1c", 0.5, 0.5, 0], ["N", "1b", 0, 0, 0.5]], "relaxed_in": "r²SCAN", "starting_structure": "a calculated one from the Alexandria database"}, "values": {"plasma_frequency_eV": 2.72, "rms_fermi_velocity_1e5_m_per_s": 4.67, "resistivity_times_mean_free_path_1e-16_ohm_m2": 32.2, "lowest_plasma_frequency_eV": 2.32, "highest_plasma_frequency_eV": 2.9, "resistivity_times_mean_free_path_along_best_axis_1e-16_ohm_m2": 28.5, "resistivity_times_mean_free_path_along_worst_axis_1e-16_ohm_m2": 43.1}, "ground_state": {"method": "r²SCAN", "program": "dft", "energy_above_hull_meV_per_atom": 2, "magnetic_order": "antiferromagnetic"}, "notes_on_the_results": {"notes": ["The plasma frequency is 2.90 eV in the ab plane and 2.32 along c, with a root mean square of 2.72. On their own k-mesh, these sums have 0.28 states per eV and atom at the Fermi level.", "The resistivity times λ is 28.5 × 10⁻¹⁶ Ω m² in the ab plane and 43.1 along c, with a harmonic mean of 32.2."]}, "run_times": {"this_property": ["r²SCAN single point with band energies, 7 runs (10 atoms, 400 k-points, spin-polarised): from 12 s (bands at 50 k-points) to 48 s (bands at 320 k-points) on 16 vCPUs, summing to 3.3 min.", "BoltzTraP2, band interpolation and Boltzmann transport, 4 runs (10 atoms, 14 bands): from 5 s (50 irreducible k-points) to 9 s (630 irreducible k-points) on 4 vCPUs (AMD EPYC), summing to 28 s.", "Together these used 55 vCPU-minutes."]}}